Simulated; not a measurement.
{"formula": "Mg7Ir2Au2", "space_group": "P-1", "property": "orbital make-up of the electronic states", "method": {"name": "r²SCAN, with Löwdin's projections of the states", "program": "our DFT code", "known_error": "In our tests on 61 crystals, our DFT code and VASP agreed within 0.05 eV on a centre and 1 point on a share nine times in ten, but another choice of orbitals often changes a share by 10 to 60% of itself, and typically moves a centre by 0.1 eV, or by 0.3 for an early metal's d and 0.7 for a metal's p."}, "notes": ["Our DFT code projects the states on free atoms' orbitals, made orthogonal by Löwdin's method, and our own script averages over energy, so counts and shares are approximate.", "A shell's centre is the mean energy of the middle 80% of its filled states, over all its element's atoms, and its marks are the means around their 10% and 90% points. Its count includes its share of the bonds, so a formally empty shell has one too.", "Energies are from the Fermi level, and states are counted down to −12 eV. A shell may have gaps between its marks, so its centre is a mean and needn't be a level. Weight in a distant band can pull a mark far out, and the centre too.", "Densities of states are of both spins, and are converged to about 5%, except beside narrow peaks and in dips. Those at the Fermi level are averaged over about 0.1 eV, so beside a steep edge they take in its tail.", "These states are calculated without spin–orbit coupling, which would split Au 5d and Ir 5d."], "caution": "Some of these results are doubtful; see the notes after them.", "values": {"filled_shells": {"Ir 5d": {"electrons_per_atom": 8.6, "centre_eV": -2.58, "lower_mark_eV": -4.2, "upper_mark_eV": -0.9}, "Au 5d": {"electrons_per_atom": 9.8, "centre_eV": -5.12, "lower_mark_eV": -5.7, "upper_mark_eV": -3.9}}, "states_at_the_fermi_level_per_eV_per_atom": 0.38, "mean_states_per_eV_per_atom_in_ranges_from_the_fermi_level": {"−1.5 to 0 eV": 0.45, "−0.3 to 0 eV": 0.38, "0 to 0.3 eV": 0.39, "0 to 1.5 eV": 0.35}, "shares_at_the_fermi_level_percent": {"Ir 5d": 28, "Au 5d": 2, "the rest": 70}, "states_at_the_fermi_level_per_eV_per_atom_of_its_element": {"Ir 5d": 0.58, "Au 5d": 0.042}}, "structure": {"cell": {"a": 5.255, "b": 6.282, "c": 6.804, "alpha": 92.54, "beta": 108.94, "gamma": 107.41}, "sites": [["Mg", "1a", 0, 0, 0], ["Mg", "2i", 0.1544, 0.6977, 0.3885], ["Mg", "2i", 0.417, 0.0223, 0.7816], ["Mg", "2i", 0.4822, 0.4644, 0.2072], ["Ir", "2i", 0.1371, 0.6488, 0.9222], ["Au", "2i", 0.2063, 0.1837, 0.4226]], "relaxed_in": "r²SCAN", "starting_structure": "a calculated one from the Alexandria database"}, "ground_state": {"method": "r²SCAN", "program": "our DFT code", "energy_above_hull_meV_per_atom": 62, "magnetic_order": "none"}, "notes_on_the_results": {"notes": ["Within 1.5 eV of the Fermi level the density of states, per eV and atom and averaged over about 0.1 eV, is highest (0.58) at −1.30 eV. Within 1.5 eV of the Fermi level it is lowest (0.29) at the upper end of that range.", "The rest of the states lies in shells that aren't named, such as most elements' outer s, or in no orbital, as between the atoms. At the Fermi level it is so large that the named shells are a poor description. Most metals' empty p shells aren't projected on, so their neighbours' counts and shares take in part of that weight."]}, "run_times": {"this_property": ["Our DFT code, r²SCAN single point with density of states (11 atoms, 288 k-points, 1,694-point k-mesh for the density of states): 69 s on 16 vCPUs (AMD EPYC)."]}}